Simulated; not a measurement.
{"formula": "K3NpSn2Se6", "space_group": "C2/m", "property": "relaxed structure and formation energy", "method": {"name": "r²SCAN+rVV10", "program": "dft", "known_error": "On compounds of Pa to Cm in our tests, with or without rVV10, it missed over 50 measured formation enthalpies by 0.07 to 0.08 eV per atom and 147 volumes by 2.2% on average."}, "notes": ["A learned potential took the relaxation's first steps, and DFT finished it. No distortion of lower symmetry was looked for, except any that an order of spins or orbitals brings, so the crystal may be unstable against one.", "The values with spin–orbit coupling rest on a further run, with no atom moved and the spins started along c. All the others leave it out. With Pa to Cm we haven't tested the coupling's effect on the formation energy against measurement, and it can differ much between functionals and between programs.", "The hull is built from a list of measured and predicted phases of these elements, in the same method. Most of those were relaxed by a learned potential and then loosely by DFT, which in a few left the potential's cell as it was.", "In our tests the cohesive energies of Th to Cm missed by up to 1 eV per atom.", "The states at the Fermi level are averaged over about 0.1 eV.", "A label such as K1 counts that element's sites, in the structure's order.", "The formation energy is relative to bcc K, α-Np, grey Sn and trigonal Se.", "Our list of phases has no other structure of this formula, so none was compared.", "A partly filled 5f shell has several states in r²SCAN, and a calculation can end in one that is up to 0.1 eV per atom above the lowest, with another gap and another ranking of the magnetic orders.", "The moments on neptunium are the spins alone, without the orbital moment, which opposes the spin and is usually as large or larger. The real moments on neptunium, and their order, may be quite different, or they may vanish.", "Neptunium has no stable isotope, so this crystal is radioactive.", "r²SCAN+rVV10 can give a metal moments that are too large, or that the real one lacks, and can choose the wrong order."], "values": {"formation_energy_eV_per_atom": -1.182, "energy_above_hull_meV_per_atom": 26, "cohesive_energy_eV_per_atom": 3.75, "band_gap_eV": 0.0, "states_at_fermi_level_per_eV_per_atom": 0.32, "unenhanced_sommerfeld_coefficient_mJ_per_K2_per_mol_of_atoms": 0.74, "density_g_per_cm3": 5.03, "volume_Å3_per_atom": 29.29, "magnetic_order": "antiferromagnetic", "kind_of_order_is_decided_in_this_method": true, "net_moment_μB_per_formula_unit": 0.0, "formation_energy_with_spin_orbit_eV_per_atom": -1.175, "band_gap_with_spin_orbit_eV": 0.0, "states_at_fermi_level_with_spin_orbit_per_eV_per_atom": 0.31, "dimensions_of_bonding": 3, "is_polar": false, "nearest_neighbours_Å": {"Np–Se": 2.83, "Sn–Se": 2.93, "K–Se": 3.26}, "neighbours": {"K1": "6 Se (4 at 3.27 and 2 at 3.35 Å) [KSe₆ octahedron, angles 78 to 102°]", "K2": "6 Se (2 at 3.26, 2 at 3.30 and 2 at 3.31 Å) [KSe₆ octahedron, angles 78 to 101°]", "Np": "6 Se at 2.83 Å [NpSe₆ octahedron, angles 87 to 93°]", "Sn": "6 Se (4 at 2.93 and 2 at 2.94 Å) [SnSe₆ octahedron, angles 83 to 95°]", "Se1": "1 Np at 2.83 Å, 2 Sn at 2.93 Å and 3 K (2 at 3.30 and 1 at 3.35 Å)", "Se2": "1 Np at 2.83 Å, 2 Sn at 2.93 and 2.94 Å and 3 K (1 at 3.26, 1 at 3.27 and 1 at 3.31 Å)"}, "lowest_mixture_of_other_formulas": [{"formula": "K2SnSe3", "space_group": "Cmce", "share_of_atoms": 0.5, "formation_energy_eV_per_atom": -1.053, "structure_is_by_analogy": true}, {"formula": "KNpSe2", "space_group": "R-3m", "share_of_atoms": 0.333, "formation_energy_eV_per_atom": -1.807, "structure_is_from": "Alexandria"}, {"formula": "SnSe", "space_group": "Pnma", "share_of_atoms": 0.167, "formation_energy_eV_per_atom": -0.478, "structure_is_from": "the Materials Project"}], "energy_above_that_mixture_meV_per_atom": 26}, "structure": {"cell": {"a": 7.373, "b": 12.769, "c": 7.857, "beta": 108.15}, "sites": [["K", "2a", 0, 0, 0], ["K", "4g", 0, 0.3281, 0], ["Np", "2d", 0, 0.5, 0.5], ["Sn", "4h", 0, 0.1658, 0.5], ["Se", "4i", 0.2471, 0, 0.7075], ["Se", "8j", 0.2296, 0.3388, 0.7059]], "relaxed_in": "r²SCAN+rVV10", "before_relaxation": {"source": "a calculated one from the Alexandria database", "space_group": "C2/m", "cell": {"a": 7.529, "b": 13.036, "c": 7.92, "beta": 108.5}, "sites": [["K", "2a", 0, 0, 0], ["K", "4g", 0, 0.3264, 0], ["Np", "2d", 0, 0.5, 0.5], ["Sn", "4h", 0, 0.1657, 0.5], ["Se", "4i", 0.258, 0, 0.7041], ["Se", "8j", 0.2233, 0.3444, 0.7032]]}}, "notes_on_the_results": {"notes": ["Through its 6 Se, Np shares edges with 6 Sn. Through its 6 Se, Sn shares edges with 3 Np and 3 Sn. That count leaves out K.", "Its Fermi level lies about 0.4 eV below a gap of about 0.4 eV, with 2 holes between them for every 24 atoms. r²SCAN puts the filled 5f levels of neptunium too high and the empty ones too low, which can close a gap."]}, "run_times": {"relaxation_and_ground_state": ["The learned potential PET-OMat, first guess at the structure, which DFT may not use (12 atoms): 6 s on 4 vCPUs (Intel Xeon).", "r²SCAN+rVV10 single point (12 atoms, 3×3×3 k-mesh, spin-polarised): 1.9 min on 4 vCPUs (Intel Xeon).", "r²SCAN+rVV10 single point, 13 runs (spin-polarised): from 26 s (12 atoms, 180 k-points, light settings) to 3.0 min (12 atoms, 256 k-points) on 16 vCPUs, summing to 18 min.", "r²SCAN+rVV10 relaxation (12 atoms, 5×5×5 k-mesh, spin-polarised, 7 steps): 4.1 min on 16 vCPUs (AMD EPYC).", "r²SCAN+rVV10 single point with band energies (24 atoms, 128 k-points, bands at 127 k-points, spin-polarised): 5.9 min on 16 vCPUs (Intel Xeon).", "r²SCAN+rVV10 single point with density of states (24 atoms, 32 k-points, 256-point k-mesh for the density of states, spin-polarised): 96 s on 16 vCPUs (AMD EPYC).", "r²SCAN+rVV10+SOC single point with density of states (24 atoms, 32 k-points, 256-point k-mesh for the density of states): 26 min on 16 vCPUs (AMD EPYC).", "Together these used 15 vCPU-hours."]}}